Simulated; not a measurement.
{"formula": "Zr6SiTe2", "space_group": "P-62m", "property": "magnetic moments under pressure", "method": {"name": "r²SCAN, from cells of slightly less and more volume with the shape and atoms relaxed, at 0 K", "program": "dft", "known_error": "In our tests of r²SCAN on three strongly magnetic metals, the net moment's fall with pressure was within 12% of the measured one in two of them, but three times too small in YFe₂, and in 29 crystals whose d ln m/d ln V was 1 or more, another meta-GGA found no magnetic order in half, and typically differed by a factor of two in the rest."}, "notes": ["The values leave out spin–orbit coupling."], "caution": "Some of these results are doubtful; see the notes after them.", "structure": {"cell": {"a": 7.583, "c": 3.896}, "sites": [["Zr", "3f", 0.4, 0, 0], ["Zr", "3g", 0.7572, 0, 0.5], ["Si", "1a", 0, 0, 0], ["Te", "2d", "1/3", "2/3", 0.5]], "relaxed_in": "r²SCAN", "starting_structure": "a guess, made by putting other elements into another crystal's structure, and relaxing or resizing it with learned potentials"}, "values": {"log_moment_slope_with_log_volume": 0.81, "hydrostatic_bulk_modulus_GPa": 121}, "ground_state": {"method": "r²SCAN", "program": "dft", "energy_above_hull_meV_per_atom": 39, "magnetic_order": "ferromagnetic"}, "notes_on_the_results": {"notes": ["With 2% less and more volume (steps of 0.02 in ln V), and the shape and atoms relaxed, in the same magnetic order, the pressure changes by +2.53 and −2.31 GPa, which is a bulk modulus of 121 GPa. Each 1% of volume changes a by 0.31% and c by 0.37%.", "The integral of the spin density's size, which is 0.13 μB per atom, changes by −1.58% when squeezed and by +1.65% when stretched, so d ln m/d ln V is 0.81. The net moment changes by −0.015 and +0.017 μB per formula unit.", "Its elastic constants didn't settle whether the structure is mechanically stable, and these results are for it with its symmetry kept.", "The remaining notes are on the crystal's structure and ground state.", "DFT often gives a metal weak moments that the real one lacks, so this one's may not be real."]}, "run_times": {"this_property": ["r²SCAN relaxation in a fixed cell, 5 runs (9 atoms, 637 k-points, spin-polarised): from 27 s (3 steps) to 45 s (4 steps) on 16 vCPUs, summing to 2.9 min."]}}